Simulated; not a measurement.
{"formula": "SmIrSi3", "space_group": "I4mm", "property": "optical response and colour of a metal", "method": {"name": "r²SCAN", "program": "our DFT code", "known_error": "In our tests on 21 metals, its reflectance near 633 nm missed the measured one by 4 percentage points in the median, but by 19 to 28 in copper, TiN and AuAl₂, and in an earlier test by 38 in VN."}, "notes": ["The spectrum is that of independent particles, without local fields or spin–orbit coupling. The free electrons' damping isn't calculated, but taken as 0.1 eV. The transitions between bands are smeared by 0.1 eV, and their lifetimes, which would smooth peaks and dips, are left out.", "A reflectance is a flat surface's at normal incidence, and the colour is that of its mirror reflection in daylight. They and ε are means over polarisations. The film is free-standing and has that mean ε, and the sunlight is AM1.5G. The sphere is far smaller than the wavelength, and a value for a range is a mean over photon energy.", "The 4f electrons of Sm are held in the core, so every transition from or to them is missing.", "The lowest plasmon is taken as the first energy at which ε₁ rises through zero with an ε₂ under 2, or under 5 if that zero is sharp. The strongest peak of energy loss can lie far higher. Over 8 eV ε₁ often grazes zero, so the plasmon can be many eV wide, and another zero could have counted. Its energy hasn't been tested against measurement.", "The remaining notes are on the crystal's structure and ground state.", "Sm is calculated as trivalent, with its 4f electrons held in the core, so their moment and levels are left out. Its PAW file is pslibrary's, regenerated with an added f projector that was set by agreement with VASP.", "The ground state's values with spin–orbit coupling are our DFT code's without it, plus the changes that VASP finds in r²SCAN, since our DFT code can't add it with our PAW files that hold 4f electrons in the core."], "structure": {"cell": {"a": 4.214, "c": 9.797}, "sites": [["Sm", "2a", 0, 0, 0], ["Ir", "2a", 0, 0, 0.3444], ["Si", "2a", 0, 0, 0.5836], ["Si", "4b", 0, 0.5, 0.2343]], "relaxed_in": "r²SCAN", "starting_structure": "a calculated one from the Materials Project"}, "values": {"unscreened_plasma_energy_of_free_electrons_eV": 4.15, "least_unscreened_plasma_energy_over_polarisations_eV": 4.0, "polarisation_of_plasmon_and_onset": "none, as they are those of the mean ε", "lowest_plasmon_eV": 17.71, "interband_onset_eV": null, "reflectance_percent": {"450 nm": 52, "550 nm": 53, "633 nm": 56, "650 nm": 56}, "permittivity_at_633_nm": {"ε1": 1.2, "ε2": 25}, "interband_ε2": {"0.5 eV": 28, "0.75 eV": 28, "1 eV": 33, "1.25 eV": 23, "1.5 eV": 25, "2 eV": 24, "3 eV": 18, "5 eV": 8.4}, "colour_CIELAB": {"L*": 78, "a*": 2, "b*": 1, "C*": 2}, "sunlight_absorbed_by_an_opaque_piece_percent": 44, "daylight_through_a_10_nm_film_percent": 21, "width_of_hyperbolic_range_eV": 0.0, "absorption_of_a_small_sphere_in_water_um2_per_um3": {"400 to 700 nm": 11, "700 to 1350 nm": 4.7}, "mean_interband_ε2_from_800_to_2500_nm": 27}, "ground_state": {"method": "r²SCAN", "program": "our DFT code", "energy_above_hull_meV_per_atom": 0, "magnetic_order_without_4f_moments": "none"}, "notes_on_the_results": {"notes": ["The free electrons' plasma energy is 4.15 eV (4.2 across c and 4.0 along c). The mean ε₁ first rises through zero at 0.69 eV, but with an ε₂ of 30 that is too damped to count as a plasmon. The lowest zero that is sharp, or has little loss, is the plasmon at 17.71 eV.", "Up to 8 eV, the mean ε₂ of the transitions between bands has local peaks of 35 at 0.9 eV, 32 at 1.7 eV and 10 at 5.6 eV. It is already over 1 at 0.3 eV, the lowest energy that is looked at, so no onset is given. A clear window, in which it stays under 1 just above the plasmon, is looked for only where the plasmon lies under 5 eV.", "At 633 nm, by axis, ε is −2.9 + 30i across c and 9.3 + 15i along c. Depending on the polarisation, it reflects 62% across c and 43% along c, a contrast of 18 points by the unrounded values.", "The absorption of a small sphere of it in water has no strong, clear peak between 0.5 and 5 eV, but rises to 56 μm² per μm³ by 5 eV. The sphere's plasmon needs ε₁ near −3.5 and a small ε₂.", "From 2.73 eV to 3.89 eV, ε₁ is negative for one polarisation and positive for another, and that is the widest of several such stretches. But to count as hyperbolic it has to be larger in size than ε₂ in both, and no such range is 0.05 eV wide. Within that stretch it comes nearest at 3.08 eV, where ε is −3.4 + 17i across c and 5.2 + 18i along c."]}, "run_times": {"this_property": ["Our DFT code, r²SCAN single point with independent-particle optics (5 atoms, 800 k-points, 37 empty bands): 5.3 min on 4 vCPUs (AMD EPYC)."]}}